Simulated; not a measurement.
{"formula": "VRhH", "space_group": "P4/mmm", "property": "magnetic ground state among collinear orders", "method": {"name": "r²SCAN", "program": "dft", "known_error": "On metals of V to Ni other than oxides and halides in our tests, it told rightly whether a magnet has a net moment or is an antiferromagnet in 82 of 96, made strong magnets' net moments 14% too large on average, and gave moments to 13 of 22 that have no magnetic order. Its competing phases and elements may have used any of our builds. Put on one zero, their energies agreed within 0.13 meV per atom in nine of ten, but about one magnetic run in fifty ended in another state."}, "notes": ["The moments are spins alone, and a site's is that within a sphere whose radius is about 0.4 of its atom's shortest bond.", "Plain r²SCAN's moments in the antiferromagnetic metals that we tested were about right where the measured ones are large, but 1 to 2 μB too high where those are about 2 μB or less. Plain r²SCAN also gives moments, small or large, to many metals that have no magnetic order."], "caution": "Some of these results are doubtful; see the notes after them.", "values": {"magnetic_order": "antiferromagnetic", "kind_of_order_is_decided_in_this_method": true, "net_moment_μB_per_formula_unit": 0.0, "site_moments_μB": {"V": [0.7, -0.7]}, "list_of_orders": [{"order": "the ground state's order (spins opposed in all of the V–V pairs at 2.74 Å and none at 3.81 Å)", "energy_meV_per_magnetic_atom": -15.4}, {"order": "spins opposed in all of the V–V pairs at 2.74 Å and all at 3.81 Å (0.3 μB on V)", "energy_meV_per_magnetic_atom": -4.4}, {"order": "no moments", "energy_meV_per_magnetic_atom": 0}]}, "structure": {"cell": {"a": 2.76, "c": 3.793}, "sites": [["V", "1a", 0, 0, 0], ["Rh", "1d", 0.5, 0.5, 0.5], ["H", "1c", 0.5, 0.5, 0]], "relaxed_in": "r²SCAN", "starting_structure": "a calculated one from the Open Quantum Materials Database"}, "ground_state": {"method": "r²SCAN", "program": "dft", "energy_above_hull_meV_per_atom": 22}, "notes_on_the_results": {"notes": ["By their coarse meshes of k-points, the list's energies can be several meV off.", "Spins are opposed in all of the V–V pairs at 2.76 Å and in none at 3.79 Å. The spins form alternating (110) layers, 2.0 Å apart. Only some starts reach its moments, and DFT often gives such a metal moments that the real one lacks, so this one's may not be real.", "This is the lowest state found from nine collinear starts. The list's distances and energies, per V, are from rougher runs with fewer k-points, on the structure relaxed from parallel spins. With the two compared states relaxed and with the full k-points, this state lies 15.9 meV per V below the state without moments."]}}